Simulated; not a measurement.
{"formula": "Cu3Mn(PO4)4", "space_group": "Pm", "property": "relaxed structure and formation energy", "method": {"name": "r²SCAN+U (U = 1.7 eV on Mn)", "program": "dft", "known_error": "On oxides and halides with a U in our tests, it missed measured formation enthalpies by 0.03 eV per atom and volumes by 1% on average. Its competing phases and elements may have used one too. Put on one zero, their energies agreed within 0.13 meV per atom in nine of ten, but about one magnetic run in fifty ended in another state."}, "notes": ["A learned potential took the relaxation's first steps, and DFT finished it. No distortion of lower symmetry was looked for, except any that an order of spins or orbitals brings, so the crystal may be unstable against one.", "The hull is built from a list of measured and predicted phases of these elements, in the same method. Most of those were relaxed by a learned potential and then loosely by DFT, which in a few left the potential's cell as it was.", "The energies of the metals with a U, and of O₂, F₂ and Cl₂, each have a shift that is fitted to measured formation enthalpies.", "A label such as Cu1 counts that element's sites, in the structure's order.", "The formation energy is relative to fcc Cu, Mn's fitted energy, black P (measured enthalpies usually start from red P or else from white P, which lies higher) and O₂'s fitted energy.", "Our list of phases has no other structure of this formula, so none was compared.", "r²SCAN binds monovalent Cu in oxides too weakly against divalent Cu and the metal, by about 0.1 eV for each Cu atom in our test against measurement. So it makes Cu₂O unstable against CuO and Cu, though the real one is stable.", "r²SCAN+U can choose the wrong magnetic order, or give one to a crystal that really has none."], "caution": "Some of these results are doubtful; see the notes after them.", "values": {"formation_energy_eV_per_atom": -1.825, "energy_above_hull_meV_per_atom": 70, "band_gap_eV": 0.0, "states_at_fermi_level_per_eV_per_atom": 0.07, "unenhanced_sommerfeld_coefficient_mJ_per_K2_per_mol_of_atoms": 0.16, "density_g_per_cm3": 3.44, "volume_Å3_per_atom": 12.58, "magnetic_order": "ferromagnetic", "kind_of_order_is_decided_in_this_method": false, "net_moment_μB_per_formula_unit": 3.99, "dimensions_of_bonding": 3, "is_polar": true, "nearest_neighbours_Å": {"P–O": 1.52, "Cu–O": 1.8, "Mn–O": 1.87}, "neighbours": {"Cu1, Cu2 and Cu3": "4 O at 1.80 to 1.85 Å [CuO₄, with angles of 88 to 164°]", "Mn": "6 O (1 at 1.87, 3 at 1.90 and 2 at 2.51 Å)", "P1, P2, P3 and P4": "4 O at 1.52 to 1.56 Å", "O1, O2, O3, O4, O5, O7, O9 and O11": "1 P at 1.53 to 1.54 Å and 1 Cu at 1.80 to 1.84 Å (P–O–Cu 121 to 136°)", "O6, O8 and O12": "1 P at 1.52 to 1.53 Å and 1 Mn at 1.87 to 1.90 Å (P–O–Mn 130 to 138°)", "O10": "1 P at 1.56 Å, 1 Cu at 1.85 Å (P–O–Cu 131°) and 1 Mn at 2.51 Å"}, "shortest_distances_of_other_pairs_Å": {"Cu–Mn": 3.89}, "lowest_mixture_of_other_formulas": [{"formula": "Cu2P2O7", "space_group": "C2/c", "share_of_atoms": 0.688, "formation_energy_eV_per_atom": -1.905, "structure_is_from": "the Materials Project"}, {"formula": "MnPO4", "space_group": "P2_1/c", "share_of_atoms": 0.25, "formation_energy_eV_per_atom": -2.34, "structure_is_by_analogy": true}, {"formula": "O2", "share_of_atoms": 0.062}], "energy_above_that_mixture_meV_per_atom": 70}, "structure": {"cell": {"a": 5.135, "b": 5.955, "c": 9.879, "beta": 92.03}, "sites": [["Cu", "1a", 0, 0, 0], ["Cu", "1a", 0.2352, 0, 0.4997], ["Cu", "1b", 0.5006, 0.5, 0.8755], ["Mn", "1b", 0.7923, 0.5, 0.3861], ["P", "1a", 0.4185, 0, 0.8026], ["P", "1a", 0.8101, 0, 0.2947], ["P", "1b", 0.3229, 0.5, 0.576], ["P", "1b", 0.9384, 0.5, 0.076], ["O", "1a", 0.1066, 0, 0.3264], ["O", "1a", 0.1262, 0, 0.8283], ["O", "1a", 0.4498, 0, 0.6481], ["O", "1a", 0.7798, 0, 0.1393], ["O", "1b", 0.2786, 0.5, 0.7287], ["O", "1b", 0.6129, 0.5, 0.5513], ["O", "1b", 0.6419, 0.5, 0.0485], ["O", "1b", 0.9868, 0.5, 0.2297], ["O", "2c", 0.0776, 0.3009, 0.0096], ["O", "2c", 0.167, 0.3048, 0.5061], ["O", "2c", 0.5695, 0.1983, 0.8677], ["O", "2c", 0.673, 0.2023, 0.356]], "relaxed_in": "r²SCAN+U (U = 1.7 eV on Mn)", "before_relaxation": {"source": "a calculated one from the Alexandria database", "space_group": "Pm", "cell": {"a": 5.289, "b": 6.039, "c": 10.045, "beta": 92.18}, "sites": [["Cu", "1a", 0, 0, 0], ["Cu", "1a", 0.2138, 0, 0.4985], ["Cu", "1b", 0.5, 0.5, 0.8677], ["Mn", "1b", 0.7719, 0.5, 0.3797], ["P", "1a", 0.4119, 0, 0.7983], ["P", "1a", 0.8001, 0, 0.2896], ["P", "1b", 0.3043, 0.5, 0.5711], ["P", "1b", 0.9319, 0.5, 0.0729], ["O", "1a", 0.0882, 0, 0.324], ["O", "1a", 0.1282, 0, 0.8286], ["O", "1a", 0.4325, 0, 0.6447], ["O", "1a", 0.7737, 0, 0.1352], ["O", "1b", 0.2728, 0.5, 0.7238], ["O", "1b", 0.5863, 0.5, 0.5418], ["O", "1b", 0.6435, 0.5, 0.0411], ["O", "1b", 0.9717, 0.5, 0.226], ["O", "2c", 0.0745, 0.3025, 0.0103], ["O", "2c", 0.1463, 0.3063, 0.5051], ["O", "2c", 0.5655, 0.1969, 0.8599], ["O", "2c", 0.6606, 0.2006, 0.3482]]}}, "notes_on_the_results": {"notes": ["The states at the Fermi level are averaged over about 0.1 eV. Its bands overlap so little that this average may be what gives it most of them, so they and the Sommerfeld coefficient are only rough.", "Another state ties with parallel spins, which are shown by convention.", "In a separate calculation of its elastic constants at 0 K, a strain lowered the structure's energy, so it came out mechanically unstable. These values are for it undistorted.", "The magnetic order is undecided, since the lowest states are too close to rank with confidence.", "Occupations of the d shells' natural orbitals, out of 1 for each spin, with U = 1.7 eV on Mn: Mn, majority 0.99 × 3, 0.98, 0.44 and minority 0.24, 0.10, 0.09, 0.08, 0.06.", "The electrons with a U may settle in several states, and this is the lowest that a search found in this cell.", "Any gap is under 0.05 eV, as the valence and conduction bands touch or nearly do.", "The crystal comes out as a metal with its U, which suits insulators: a U favours moments, and an order of charges or orbitals that would open a gap can be missed."]}, "run_times": {"relaxation_and_ground_state": ["The learned potential PET-OMat, first guess at the structure, which DFT may not use (24 atoms): 13 s on 4 vCPUs (AMD EPYC).", "r²SCAN+U single point, 20 runs (spin-polarised): from 12 s (24 atoms, 36 k-points) to 3.2 min (48 atoms, 180 k-points) on 16 vCPUs, summing to 15 min.", "r²SCAN+U single point, 2 runs (24 atoms, 18 k-points, spin-polarised, light settings): 26 to 30 s each on 4 vCPUs (AMD EPYC).", "r²SCAN+U search for the lowest filling of the orbitals, 2 runs (24 atoms, spin-polarised, light settings): 37 s (8 k-points) and 54 s (12 k-points) on 4 vCPUs (AMD EPYC).", "r²SCAN+U relaxation (24 atoms, 140 k-points, spin-polarised, 6 steps): 79 s on 16 vCPUs (AMD EPYC).", "r²SCAN+U single point with band energies, 3 runs (24 atoms, 360 k-points, spin-polarised): from 76 s (bands at 16 k-points) to 2.4 min (bands at 243 k-points) on 16 vCPUs (AMD EPYC), summing to 5.0 min.", "Together these used 6.0 vCPU-hours."]}}